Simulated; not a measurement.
{"step": "Hf(MeCp)2(NH)* → Hf(MeCp)2N* + H*", "abbreviations": {"MeCp": "methylcyclopentadienyl, C6H7"}, "face": "HfN(100)", "about": "Part of a network of reactions for the thermal atomic layer deposition of HfN on itself. The slab was cut from the crystal at rev-vdW-DF2's lattice (a = 4.529 Å), and is 6.9 Å thick, with its lowest 50% of atoms held and Hf and N outermost. In rev-vdW-DF2 it had the lowest surface energy of 6 endings with the film's own formula, of 6 low-index faces that aren't polar, each in its smallest cell. In rev-vdW-DF2's tests of this slab with Cl, CO and an adatom, a finer k-mesh than the energies' moved an energy of adsorption by up to 0.02 eV (1.1%), a wider cell (where the site was the same) by 0.01 eV (0.6%), and more held layers by 0.07 eV (3.0%), where the percentages are of those energies' mean size. Its low work function can bring the program's warning of density in the vacuum, but 7.5 Å more vacuum moved the energies of NH₃, NH₂ and Br by at most 0.001 eV (0.1% of their binding). Vibrations are taken on a rigid slab, so by the reduced mass the stretch of a bond to one of its N, other than H's, can be a quarter or more too low.", "method": "Plane-wave PAW DFT in our DFT code. rev-vdW-DF2 made the structures and vibrations, from starts that learned potentials proposed, and r²SCAN+rVV10, optB88-vdW and RPBE are single points on those structures. optB88-vdW is close kin to rev-vdW-DF2, so their agreement shows little, and RPBE has no dispersion, so it binds large fragments too weakly. A star marks what is adsorbed. Each fragment is alone in its cell on a clean face, where a film that grows is crowded and rough. Energies are electronic, with no zero-point energy unless they say so. The slab is Hf60N60, with its lowest 60 atoms held, in a cell of 1.54 nm² by 27.5 Å, with a dipole correction. Its k-mesh is 2×2 shifted for structures and 3×3 shifted for energies, which are extrapolated from a Gaussian smearing of 0.2 eV. Each energy had a search for lower electronic states. rev-vdW-DF2's also tested for a magnet, and the other methods have spin only where it found one. Wavenumbers are with the slab held still, so by the reduced mass the stretch of a bond to one of its atoms is too low, by up to about half where that atom is much the lighter. Reactants and products are each at their lowest found, and apart, from runs that aren't among those timed here. Atoms count as bonded within 1.22 times the sum of their covalent radii plus 0.1 Å, and hollows of different stacking aren't told apart.", "search": "The learned potential PET-MAD began 18 scans and 40 guesses with the bonds half made, and refined the lowest, which it also tried at 24 other places. Another learned potential climbed from 32 copies of the lowest tops. A second search began from a low pose of Hf(MeCp)2(NH)* that DFT had relaxed, and DFT also tried pulling that apart. DFT tried 4 of the lowest paths, and a lower one may exist. Moves between sites and conformers are taken to be faster than the step. One calculator jumped between all these structures, which is the likely cause of any warning on its trajectory's energy.", "known_errors": ["Against 15 barriers of small molecules on Ru, Rh, Ir and NiAl, derived from measurements (three are those of functionals that match molecular beams, one of them RPBE), the mean absolute error was 0.41 eV (46% of the mean size) in rev-vdW-DF2, 0.50 (55%) in r²SCAN+rVV10, 0.35 (39%) in optB88-vdW and 0.16 (18%) in RPBE. On average rev-vdW-DF2 put the 7 from the gas 0.56 eV (77%) too low, the 5 splittings on the surface 0.29 eV (31%) too low and the 3 recombinations 0.28 eV (22%) too high. In rev-vdW-DF2, 29 differences between them of over 0.2 eV (0.87 on average) were 58% off, and 86% had the right sign. So rev-vdW-DF2 missed our pass mark (0.2 eV and 25%, with differences under 50% off and 85% right in sign). RPBE met it. Trends between faces are barely tested. No measured case had a halogen, a precursor or a large ligand, or was on Mo or a silicide.", "In all 26 whole reactions that were checked against tabulated enthalpies (of metal halides, carbonyls and RuO₄), all four methods put the way from the gaseous precursor to the film too far uphill, by a mean 1.6 to 1.9 eV a molecule (47% to 57% of the mean size). Their spread doesn't show this error, and how it's shared among the steps is unknown.", "A random 162 steps were searched again on PET-MAD alone, about three times as hard and from another seed. In rev-vdW-DF2 its top was over 0.1 eV lower (about 14% of a typical barrier) in 24, and that much higher in 11. Only 10 of the lower ones were converged saddles that lead to the products, and those were at most 0.5 eV lower.", "As a test of the program alone, VASP made r²SCAN+rVV10 single points on the same structures for 1099 steps of smaller fragments without spin. Its barriers differed from our DFT code's by a mean 0.004 eV (0.6% of their mean size), and by at most 0.03."], "outcome": "The top is a saddle that was converged on DFT's forces, with a negative curvature along its mode. DFT relaxations from its two sides gave the structures before and after it. Those could stop at 0.05 eV/Å, so either may be a shelf and no true minimum.", "top_above_the_reactants_eV": {"rev-vdW-DF2": 1.77, "r²SCAN+rVV10": 1.8, "optB88-vdW": 1.76, "RPBE": 1.81, "range": "0.05 eV, 3% of their mean size (0.04 eV without RPBE)"}, "reaction_energy_eV": {"rev-vdW-DF2": 0.28, "r²SCAN+rVV10": 0.03, "optB88-vdW": 0.14, "RPBE": 0.15, "range": "0.25 eV, 167% of their mean size (0.25 eV without RPBE)", "signs": "too near zero to tell"}, "rates": {"about": "By transition-state theory, at kT/h over the highest in free energy of the top and the two sides, with no tunnelling, diffusion or count of equivalent paths. Where two fragments meet, a constant is per site, and is to be multiplied by both coverages. The adsorbate's atoms vibrate harmonically on a rigid slab, with imaginary modes and those under 50 cm⁻¹ raised to that, which understates the entropy of what is loosely bound.", "°C": [200, 300, 400], "forward": {"rev-vdW-DF2_zero_point_change_to_the_top_eV": -0.15, "rev-vdW-DF2_prefactor_over_the_top_at_300_°C_per_s": "9.2e+12", "log10_rate_constant_per_s": {"rev-vdW-DF2": [-4.3, -1.3, 0.9], "r²SCAN+rVV10": [-4.7, -1.6, 0.6], "optB88-vdW": [-4.2, -1.2, 1.0], "RPBE": [-4.8, -1.7, 0.6], "range": [0.6, 0.5, 0.4], "range_without_RPBE": [0.5, 0.4, 0.4]}}, "backward": {"rev-vdW-DF2_zero_point_change_to_the_top_eV": -0.03, "rev-vdW-DF2_prefactor_over_the_top_at_300_°C_per_s": "5.5e+12", "log10_rate_constant_per_s": {"rev-vdW-DF2": [-2.9, -0.1, 1.8], "r²SCAN+rVV10": [-5.9, -2.6, -0.3], "optB88-vdW": [-4.3, -1.3, 0.8], "RPBE": [-4.7, -1.6, 0.5], "range": [3.0, 2.5, 2.1], "range_without_RPBE": [3.0, 2.5, 2.1]}}}, "in_rev-vdW-DF2": {"apart": {"Hf(MeCp)2(NH)*": "Hf to 4 Hf and 1 N; C to 1 Hf (×3); N to 1 Hf", "Hf(MeCp)2N*": "Hf to 4 Hf and 1 N; C to 1 Hf (×3); N to 1 Hf", "H*": "H to 1 Hf"}, "along_the_path": {"before": {"eV_against_the_top_on_the_structures_mesh": -1.75, "parting_N28–H29_Å": 1.02, "bonded": "Hf to 4 Hf and 1 N; C to 1 Hf (×3); N to 1 Hf"}, "top": {"eV_against_the_top_on_the_structures_mesh": 0.0, "parting_N28–H29_Å": 1.56, "bonded": "Hf to 4 Hf and 1 N; C to 1 Hf (×2); N to 1 Hf; H to 1 Hf"}, "after": {"eV_against_the_top_on_the_structures_mesh": -1.4, "parting_N28–H29_Å": 3.67, "bonded": "Hf to 4 Hf and 1 N; C to 1 Hf (×3); N to 1 Hf; H to 1 Hf"}}, "at_the_top": {"bonds_to_the_slab_Å": {"Hf1–N(s)": [2.21], "Hf1–Hf(s)": [3.0, 3.07, 3.42, 3.45], "C6–Hf(s)": [2.84], "C13–Hf(s)": [2.41], "N28–Hf(s)": [2.05], "H29–Hf(s)": [2.02]}, "own_bonds_Å": {"C2–C6": 1.5, "C6–C7": 1.42, "C7–C9": 1.42, "C9–C11": 1.41, "Hf1–C13": 2.52, "C6–C13": 1.5, "C11–C13": 1.49, "Hf1–H14": 2.1, "C13–H14": 1.17, "Hf1–C19": 2.51, "C15–C19": 1.5, "Hf1–C20": 2.53, "C19–C20": 1.42, "Hf1–C22": 2.57, "C20–C22": 1.43, "Hf1–C24": 2.55, "C22–C24": 1.41, "Hf1–C26": 2.48, "C19–C26": 1.43, "C24–C26": 1.45, "Hf1–N28": 1.94}, "bader_charge_e": -1.36, "bader_charges_e": {"Hf1": 1.83, "C2": 0.0, "C6": -0.15, "C7": -0.13, "C9": -0.12, "C11": -0.18, "C13": -0.44, "C15": 0.05, "C19": -0.09, "C20": -0.16, "C22": -0.14, "C24": -0.2, "C26": -0.27, "N28": -1.31}, "work_function_eV": {"clean": 2.87, "with_it": 2.97}, "d_band_centre_of_the_bonded_atoms_when_clean_eV": 1.44, "largest_move_of_a_slab_atom_Å": 0.33, "wavenumbers_cm-1": "1428i 49 67 71 75 89 94 110 131 134 159 165 169 187 205 229 252 263 271 292 324 338 351 510 566 590 598 608 617 623 641 677 726 749 766 788 797 822 824 828 846 853 903 917 940 958 967 987 1017 1022 1026 1043 1047 1063 1141 1153 1178 1203 1213 1222 1320 1348 1351 1355 1366 1373 1380 1409 1413 1425 1435 1444 1462 2235 2880 2930 2934 2979 2980 3005 3022 3061 3063 3075 3092 3119 3132", "structure_Å": "Hf1 0.00 0.00 2.21; C2 0.52 -3.83 2.94; H3 1.29 -3.22 2.44; H4 0.61 -3.59 4.02; H5 0.77 -4.90 2.83; C6 -0.86 -3.51 2.46; C7 -1.97 -4.38 2.60; H8 -1.89 -5.45 2.82; C9 -3.18 -3.63 2.60; H10 -4.18 -4.03 2.78; C11 -2.86 -2.27 2.42; H12 -3.54 -1.44 2.57; C13 -1.38 -2.11 2.38; H14 -0.97 -1.51 3.30; C15 2.42 1.75 4.06; H16 2.97 1.92 3.12; H17 2.66 2.56 4.75; H18 2.79 0.80 4.48; C19 0.95 1.69 3.81; C20 -0.02 0.96 4.55; H21 0.21 0.30 5.39; C22 -1.32 1.25 4.04; H23 -2.26 0.84 4.40; C24 -1.17 2.14 2.95; H25 -1.98 2.64 2.42; C26 0.24 2.41 2.79; H27 0.66 3.25 2.22; N28 1.76 -0.81 2.19; H29 3.21 -0.49 1.73; Hf(s) -2.08 1.48 -0.11; Hf(s) 1.09 2.27 -0.10; Hf(s) -1.28 -1.71 0.01; Hf(s) 2.00 -0.90 0.16; N(s) -0.08 0.26 0.02; Hf(s) -0.52 -4.77 -0.06"}}, "notes": ["Whatever has over nine atoms other than H is in a wider cell than the rest. Each energy is taken against its own cell's clean slab."], "doubts": ["Some of these results are doubtful; see the notes after them."], "notes_on_the_results": {"doubts": ["Hf(MeCp)2(NH)* has a ring that lies on the slab, and holds its Hf by only one carbon, so it's well on the way to splitting.", "Hf(MeCp)2N* has a ring that lies on the slab, and holds its Hf by only one carbon, so it's well on the way to splitting."]}, "run_times": ["a search for a fragment's poses with the learned potential PET-MAD (149 atoms): 1,401 s on 16 vCPUs (Intel Xeon).", "a search for a step's saddles with the learned potential PET-MAD, 2 runs (149 atoms): 1,362 to 2,121 s each on 16 vCPUs (Intel Xeon).", "rev-vdW-DF2 search for a saddle and its ends in our DFT code, with the learned potential PET-MAD choosing the steps, 3 runs (149 atoms): 3,680 to 7,624 s each on 16 vCPUs (AMD EPYC, Intel Xeon).", "rev-vdW-DF2 relaxation of a slab in our DFT code (120 atoms): 125 s on 16 vCPUs (AMD EPYC).", "a run of our DFT code that needed more memory, 6 runs (120 to 149 atoms): 345 to 2,686 s each on 16 vCPUs (AMD EPYC, Intel Xeon).", "rev-vdW-DF2 single point on a slab in our DFT code, with a search for lower electronic states, 2 runs (120 to 149 atoms): 806 to 1,102 s each on 32 vCPUs (AMD EPYC, Intel Xeon).", "r²SCAN+rVV10 single point on a slab in our DFT code, with a search for lower electronic states, 2 runs (120 to 149 atoms): 994 to 1,978 s each on 16 vCPUs (Intel Xeon).", "optB88-vdW single point on a slab in our DFT code, with a search for lower electronic states, 2 runs (120 to 149 atoms): 206 to 323 s each on 16 vCPUs (AMD EPYC, Intel Xeon).", "RPBE single point on a slab in our DFT code, with a search for lower electronic states, 2 runs (120 to 149 atoms): 226 to 421 s each on 16 vCPUs (Intel Xeon).", "rev-vdW-DF2 single point on a slab in our DFT code, with a search for lower electronic states (120 atoms): 122 s on 16 vCPUs (AMD EPYC).", "searches for saddles and their ends with a learned potential, and not DFT (149 atoms): 20 s on one shared H100.", "rev-vdW-DF2 force constants of an adsorbate by finite differences in our DFT code, 5 runs (149 atoms): 1,592 to 4,331 s each on 32 vCPUs (AMD EPYC, Intel Xeon)."]}